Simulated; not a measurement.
{"formula": "La5Ir2", "space_group": "C2/c", "property": "surface energy and work function", "of": {"face": "(1 1 0)", "termination": "half a plane of La, with half a plane of La at 0.19 Å and Ir at 1.22 Å beneath it as cut"}, "method": {"name": "r²SCAN on a slab", "program": "dft", "known_error": "In our r²SCAN tests on four faces of Fe and Ni, work functions were 0.25 to 1.0 eV too low, and Fe's mean surface energy matched measurement; other magnets' are untested."}, "notes": ["Those differ slightly, which adds to the error of any difference between the runs, and can by itself fail a check.", "The slab was started in the crystal's magnetic order, and no other was tried at the face.", "The surface stress is rough: in our test on one face of a metal, it went from 0.8 to 1.9 N/m with the mesh and the thickness.", "The cut isn't flat, but goes round some atoms.", "The cut breaks 17.8 La–La (3.70 to 3.97 Å) and 8.9 La–Ir (2.79 to 3.32 Å) bonds per nm², for the two new faces together.", "The slab is bare and stoichiometric. A learned potential (PET-OMat) chose its cut and starting positions, from which r²SCAN relaxed it, with its middle held. A reconstruction may have been missed, and no other thickness was tried.", "The values leave out spin–orbit coupling."], "caution": "The crystal's structure or ground state is in some doubt; see the notes after the results.", "values": {"surface_energy_J_per_m2": 0.85, "work_function_eV": 2.62, "tensile_surface_stress_averaged_over_directions_N_per_m": 0.4, "outer_atoms_move_out_from_slab_middle_A": {"La": -0.26}}, "structure": {"cell": {"a": 17.014, "b": 6.845, "c": 7.393, "beta": 94.97}, "sites": [["La", "4e", 0, 0.0736, 0.25], ["La", "8f", 0.0912, 0.3935, 0.9095], ["La", "8f", 0.2157, 0.064, 0.3294], ["Ir", "8f", 0.1126, 0.2097, 0.5812]], "relaxed_in": "r²SCAN", "starting_structure": "a calculated one from the Materials Project", "slab": {"atoms": 56, "thickness_A": 12.7, "surface_cell": {"a": 9.17, "b": 14.79, "gamma": 85.4}}}, "ground_state": {"method": "r²SCAN", "program": "dft", "energy_above_hull_meV_per_atom": 0, "magnetic_order": "ferromagnetic", "kind_of_order_is_decided_in_this_method": false}, "notes_on_the_results": {"notes": ["The remaining notes are on the crystal's structure and ground state.", "The magnetic order is undecided, since the lowest states are too close to rank with confidence. DFT often gives a metal weak moments that the real one lacks, so this one's may not be real."]}, "run_times": {"this_property": ["The learned potential PET-OMat, first guess at the structure, which DFT may not use (14 atoms): 8 s on 4 vCPUs (Intel Xeon).", "The learned potential PET-OMat, screening and relaxations of candidate slabs, 3 runs (at most 96 atoms): from 43 s (1 face) to 3.1 min (15 faces) on 16 vCPUs (Intel Xeon), summing to 4.7 min.", "r²SCAN relaxation in a fixed cell, 2 runs (28 atoms, spin-polarised, cell with vacuum): 3.5 min (30 k-points, 5 steps) and 8.7 min (24 k-points, 6 steps) on 16 vCPUs (AMD EPYC).", "r²SCAN single point, 4 runs (spin-polarised): from 3.8 min (14 atoms, 8×8×8 k-mesh) to 12 min (28 atoms, 48 k-points, cell with vacuum) on 16 vCPUs (AMD EPYC), summing to 30 min.", "r²SCAN single point, 2 runs (spin-polarised): 5.1 min (28 atoms, 264 k-points) and 11 min (56 atoms, 24 k-points, cell with vacuum) on 32 vCPUs (AMD EPYC).", "r²SCAN relaxation in a fixed cell (56 atoms, 12 k-points, spin-polarised, cell with vacuum, 7 steps): 97 min on 16 vCPUs (AMD EPYC).", "Together these used 47 vCPU-hours.", "These runs were for 3 cuts of its faces together."]}}